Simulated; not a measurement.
{"formula": "KH", "space_group": "Fm-3m", "property": "relaxed structure and ground state", "method": {"name": "BLYP", "program": "dft", "in_general": "The crystal is relaxed with density functional theory in a plane-wave PAW code, using BLYP, a GGA functional, with spin. DFT starts from a learned potential's guess (PET-MAD or PET-OMat) where that lies near the starting structure, and from the starting structure too where the guess goes far. A few collinear magnetic orders are tried wherever a moment survives, and the relaxation keeps the starting symmetry unless such an order lowers it. All this is at 0 K, for perfectly ordered crystals, without zero-point energy, spin–orbit coupling, a Hubbard U or long-range dispersion forces."}, "structure": {"cell": {"a": 5.749}, "sites": [["K", "4a", 0, 0, 0], ["H", "4b", 0.5, 0.5, 0.5]], "relaxed_in": "BLYP", "starting_structure": "a measured one from the Crystallography Open Database", "before_relaxation": {"space_group": "Fm-3m", "cell": {"a": 5.7}, "sites": [["K", "4a", 0, 0, 0], ["H", "4b", 0.5, 0.5, 0.5]]}}, "values": {"volume_Å3_per_atom": 23.75, "density_g_per_cm3": 1.4, "formation_energy_eV_per_atom": -0.271, "band_gap_eV": 3.57, "least_direct_gap_eV": 3.57, "magnetic_order": "none"}, "measured": ["Measured at an unlisted temperature: a = 5.700 Å (Wyckoff, Crystal Structures, volume 1, 1963; COD 9008653). The relaxed volume is 2.6% larger."], "notes_on_the_results": {"notes": ["Relaxed KH: space group Fm-3m, 2 atoms in the primitive cell, 23.75 Å³ per atom, 1.40 g/cm³", "Neighbours: K has 6 H at 2.87 Å [KH₆ octahedron]. H has 6 K at 2.87 Å.", "Formation energy: −0.271 eV per atom, from bcc K (space group Im-3m) and H₂ molecules.", "Magnetism: no moments survive from a start with parallel spins.", "Band gap (BLYP): 3.57 eV, direct, at L."]}, "run_times": {"this_calculation": ["BLYP single point (2 atoms, 6×6×6 k-mesh, spin-polarised): 4 s on 4 vCPUs (Intel Xeon).", "BLYP relaxation, 2 runs (2 atoms): 3 s (6×6×6 k-mesh, 5 steps) and 3 s (9×9×9 k-mesh, 2 steps) on 4 vCPUs (AMD EPYC).", "BLYP single point with band energies, 2 runs (2 atoms, 6×6×6 k-mesh): 2 s (bands at 3 k-points) and 5 s (bands at 53 k-points) on 4 vCPUs.", "Together these used 68 vCPU-seconds."]}}